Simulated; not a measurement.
{"formula": "Sc12Co5Sb", "space_group": "Immm", "property": "electric field gradients and quadrupole couplings", "method": {"name": "r²SCAN", "program": "dft", "known_error": "In our tests on 74 crystals, none a known magnet or with a U, 83 quadrupole couplings lay typically 10% from the measured ones, but small ones can be far off, and in four salts with nearly degenerate d orbitals Fe's Mössbauer splittings were mostly 1.6 to 3 times too large."}, "notes": ["The gradients are for atoms at rest. Vzz is the tensor's principal value of largest size. A coupling is the size of eQVzz/h, for the isotope's tabulated quadrupole moment Q (Stone, IAEA, INDC(NDS)-0833, 2021). A site's number counts its element's sites in the structure's order.", "Spin–orbit coupling is left out, which can move the gradients at and beside Sb. In our tests it moved some heavy elements' by next to nothing, and Bi's in Bi₂Se₃ by over half.", "The remaining notes are on the crystal's structure and ground state.", "r²SCAN can give a metal moments that are too large, or that the real one lacks, and can choose the wrong order."], "caution": "Some of these results are doubtful; see the notes after them.", "values": {"sites": {"Sc1": {"Vzz_1e21_V_per_m2": -2.37, "asymmetry": 0.53, "isotope": "45Sc", "quadrupole_coupling_size_MHz": 12.6, "highest_NQR_line_MHz": 2.62}, "Sc2": {"Vzz_1e21_V_per_m2": -1.33, "asymmetry": 0.65, "isotope": "45Sc", "quadrupole_coupling_size_MHz": 7.08, "highest_NQR_line_MHz": 1.45}, "Sc3": {"Vzz_1e21_V_per_m2": -4.02, "asymmetry": 0.1, "isotope": "45Sc", "quadrupole_coupling_size_MHz": 21.4, "highest_NQR_line_MHz": 4.58}, "Co1": {"Vzz_1e21_V_per_m2": -3.37, "asymmetry": 0.66, "isotope": "59Co", "quadrupole_coupling_size_MHz": 34.3, "highest_NQR_line_MHz": 7.0}, "Co2": {"Vzz_1e21_V_per_m2": 4.2, "asymmetry": 0.82, "isotope": "59Co", "quadrupole_coupling_size_MHz": 42.6, "highest_NQR_line_MHz": 8.48}, "Co3": {"Vzz_1e21_V_per_m2": -6.16, "asymmetry": 0.96, "isotope": "59Co", "quadrupole_coupling_size_MHz": 62.5, "highest_NQR_line_MHz": 12.1}, "Sb": {"Vzz_1e21_V_per_m2": -4.21, "asymmetry": 0.68, "Vzz_axis": "along c", "isotope": "121Sb", "quadrupole_coupling_size_MHz": 55.3, "highest_NQR_line_MHz": 15.4}}}, "structure": {"cell": {"a": 8.738, "b": 8.761, "c": 9.154}, "sites": [["Sc", "8l", 0, 0.201, 0.219], ["Sc", "8m", 0.3033, 0, 0.3123], ["Sc", "8n", 0.2781, 0.1829, 0], ["Co", "2a", 0, 0, 0], ["Co", "4g", 0, 0.3681, 0], ["Co", "4j", 0.5, 0, 0.117], ["Sb", "2c", 0.5, 0.5, 0]], "relaxed_in": "r²SCAN", "starting_structure": "a calculated one from the Alexandria database"}, "ground_state": {"method": "r²SCAN", "program": "dft", "energy_above_hull_meV_per_atom": 0, "magnetic_order": "ferrimagnetic", "kind_of_order_is_decided_in_this_method": false}, "notes_on_the_results": {"notes": ["By Löwdin's projections, Sb's p orbital along the axis of Vzz holds 1.40 electrons, and the two across it 1.39 each on average. These counts move charge from anions to cations, so they compare only between sites with like neighbours, and to about 0.03 electron. In our tests an imbalance of under 0.2 electron followed the gradient poorly.", "At Sc1, Sc2, Sc3, Co1, Co2 and Co3, a coarser mesh of k-points may change the gradient by up to a quarter, or by 0.04 × 10²¹ V/m² where it is small.", "The gradients are those of the magnetic state, whose order, uneven filling of the orbitals or slight distortion can give a site a gradient or an asymmetry that the structure's symmetry forbids. Where it makes a site's atoms differ, the largest is given. Vzz runs from −1.33 to −1.23 at Sc2 and from −3.37 to −3.14 at Co1. An NQR line leaves out the hyperfine field of that order, which would split it.", "Where the asymmetry is near 1, Vzz's sign and axis say little."]}, "run_times": {"this_property": ["r²SCAN single point with electric field gradients, 2 runs (36 atoms, spin-polarised): 19 min (96 k-points) and 49 min (144 k-points) on 32 vCPUs (Intel Xeon).", "r²SCAN single point (36 atoms, 128 k-points, spin-polarised): 34 min on 32 vCPUs (Intel Xeon).", "Together these used 54 vCPU-hours."]}}